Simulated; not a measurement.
{"title": "Ligand's substitution by a radical, on β-Si₃N₄(0001) with 6.0 NH₂ and 6.0 NH per nm²: first SiH₂(NEt₂)₂ binds at N–H and loses NEt₂ as HNEt₂; and in this step the radical NH₂ replaces the grafted group's NEt₂, which leaves as a radical", "sort": "ligand's substitution by a radical", "process": "Steps of this sort occur in a plasma's half-cycle of atomic layer deposition. These molecules and this surface are one of many combinations that were calculated for comparison, and need not be a working process.", "equation": "N–SiH₂(NEt₂)* + NH₂ → N–SiH₂(NH₂)* + NEt₂", "notation": "A star marks what is bound to the surface. The atoms before a grafted atom count the surface's hydrogens that its ligands have taken, and it may be bonded to more. NEt₂ is diethylamido.", "surface": "β-Si₃N₄(0001) with 6.0 NH₂ and 6.0 NH per nm², carrying the product of N–H* + SiH₂(NEt₂)₂ → N–SiH₂(NEt₂)* + HNEt₂. Its Si atom is bonded to one NH of the face's own", "molecules": ["SiH₂(NEt₂)₂, bis(diethylamino)silane (BDEAS)", "NH₂, amino radical"], "series": [{"series": "on β-Si₃N₄(0001) with 6.0 NH₂ and 6.0 NH per nm²: first SiH₂L₂ binds at N–H and loses L as HL; and in this step the radical NH₂ replaces the grafted group's L, which leaves as a radical", "what_changes": "the ligand L", "here": "NEt₂"}, {"series": "on β-Si₃N₄(0001) with 6.0 NH₂ and 6.0 NH per nm²: first SiH₂(NEt₂)₂ binds at N–H and loses NEt₂ as HNEt₂; and in this step the radical NH₂ replaces the grafted group's L, which leaves as a radical", "what_changes": "which ligand L reacts", "here": "NEt₂"}, {"series": "on β-Si₃N₄(0001) with 6.0 NH₂ and 6.0 NH per nm²: first SiH₂(NEt₂)₂ binds at N–H and loses NEt₂ as HNEt₂; and in this step the radical R replaces the grafted group's NEt₂, which leaves as a radical", "what_changes": "the radical R", "here": "NH₂"}], "method": {"slab": "The slab was cut from the bulk crystal, with five atomic planes. Its lowest layers are held at the bulk's places, and their cut bonds are capped with H. Its top was annealed with the learned potential PET-MAD-S 1.6, and r²SCAN+rVV10 then chose among several forms. The cell has r²SCAN+rVV10's own lattice constants. The crystal's own narrow channels run straight through the slab, to its held back. For this record DFT relaxed all but the 60 held atoms of the slab's 176 (Si₄₆C₄H₅₆N₇₀), in a periodic cell of 13.16 by 13.16 Å at 120° (1.50 nm²) that is 27.5 Å high.", "dft": "Plane-wave PAW DFT in our DFT code, with a cutoff of 510 eV (around which the plane waves fade out), the Γ point alone, Gaussian smearing of 0.01 eV and a dipole correction. Each gas is one molecule in a box, at the same cutoff. Structures were converged on r²SCAN+rVV10's own forces, to 0.03 eV/Å unless a doubt says otherwise, by our optimiser, in which a learned potential only chooses the next point. Each energy is then a single point with a search for lower electronic states, magnetic ones included. The values in HSE06-D3(BJ), rev-vdW-DF2 and RPBE are such single points on r²SCAN+rVV10's structures, and not those methods' own minima or saddles. RPBE has no dispersion term, so can put a state that dispersion binds, as it does a large adsorbed molecule, far too high.", "search": "The radical was set down by rule at the most open site, and the path was sought in DFT from there. A wider search, with a learned potential, gave no path that DFT followed without other bonds changing. Each saddle has a negative curvature in DFT, and was followed down on both sides. Another path, or another reaction altogether, may exist.", "clusters": "A value “on a cluster” is the slab's in HSE06-D3(BJ), plus the named method's less HSE06-D3(BJ)'s on C4H16N3Si, which is cut from each structure around the reacting atoms, with H on its 1 cut bonds. A gas is its own cluster. Those runs are our DFT code's, all-electron and scalar-relativistic, with the functionals in x2c-TZVPPall with added diffuse functions, and with no counterpoise correction. CCSD(T) is on restricted Hartree–Fock orbitals, with a frozen core and frozen natural orbitals, in x2c-TZVPPall, and MP2 adds the step to x2c-QZVPPall with diffuse functions, without extrapolating. Whatever the cluster leaves out, such as most of a molecule's binding by dispersion, stays the hybrid's. As a test of the cut, the change from r²SCAN+rVV10 to HSE06-D3(BJ) in the reaction energy differs by 0.01 eV between cluster and slab, or 2% of that value.", "zero_point_terms": "They are harmonic, from the vibrations of 15 atoms at and around the reacting bonds, with all the others held. Each is for r²SCAN+rVV10's own states, and needn't suit a method whose value is between others. None is given for a value whose free molecule isn't wholly among those atoms.", "warnings": "The optimiser's points go through the program's interface for dynamics, which can warn of a trajectory's energy whenever the search jumps to an unrelated structure. A real change of electronic state at a given structure shows against its single point, and is then listed as a doubt."}, "known_errors": ["This sort of step hasn't been checked against measurements. Where 17 of our saddles' energies from the gas were set against experiments, mostly for small molecules on silicon and metals, r²SCAN+rVV10 was off by 0.38 eV on average (70% of their mean size), and too low in 16. On the same structures the error was 0.30 eV (55%) in rev-vdW-DF2, 0.28 eV (51%) in RPBE.", "On our structures, mostly of non-metals, VASP's single points repeated 133 of r²SCAN+rVV10's barriers to 0.008 eV on average (1% of their mean size), and 159 reaction energies to 0.012 eV (1%). A finer k-mesh moved such values by under 0.01 eV on average (under 1%), and by 0.17 eV at most.", "Energies are electronic ones, extrapolated to no smearing, with no zero-point, thermal or entropy terms and no spin–orbit coupling. They hold for this slab and coverage, and the slab's size wasn't varied for this case."], "doubts": ["Some of these results are doubtful; see the notes after them."], "reacting_bonds": {"site_and_mechanism": "at the grafted Si", "bonds_to_form": ["Si159–N177"], "bonds_to_break": ["Si159–N164"]}, "outcome": "One saddle was found on the path. The path's largest rise is from the path's end to the products apart.", "values": [{"quantity": "barrier", "definition": "The energy of the saddle less that of the path's start.", "eV": null}, {"quantity": "saddle's energy from the gas", "definition": "The energy of the saddle less that of the reactants apart. It's negative where the saddle lies below the gas's level.", "eV": null}, {"quantity": "reverse barrier", "definition": "The energy of the saddle less that of the path's end.", "eV": null}, {"quantity": "largest rise", "definition": "Each method's own largest rise from one state to a later one, between the reactants and the products, among the states that it calculated. In r²SCAN+rVV10 it's from the path's end to the products apart.", "eV": null}, {"quantity": "adsorption energy, with the surface already a radical", "definition": "The energy of intermediate 2 less that of the reactants apart. In that state the surface already has unpaired spins, so the gas isn't merely adsorbed. That state is only where the aimed path led.", "eV": {"r²SCAN+rVV10": -0.56, "CCSD(T) on a cluster": -0.21, "HSE06-D3(BJ)": -0.42, "rev-vdW-DF2": -0.63, "RPBE": 0.0, "ωB97M-V on a cluster": -0.29}, "agreement": "The slab's 3 methods with dispersion agree on the sign, and span 0.21 eV, or 38% of r²SCAN+rVV10's value.", "zero_point_term_to_add_eV": {"r²SCAN+rVV10": 0.14}}, {"quantity": "reaction energy", "definition": "The energy of the products apart less that of the reactants apart. It's negative where the step releases energy. The surface after was relaxed from this path's end, and may not be in its lowest form.", "eV": {"r²SCAN+rVV10": -0.56, "CCSD(T) on a cluster": -0.41, "HSE06-D3(BJ)": -0.52, "rev-vdW-DF2": -0.6, "RPBE": -1.09, "ωB97M-V on a cluster": -0.48}, "agreement": "The slab's 3 methods with dispersion agree on the sign, and span 0.08 eV, or 14% of r²SCAN+rVV10's value. RPBE, without dispersion, has the same sign as r²SCAN+rVV10."}, {"quantity": "reaction energy before anything leaves", "definition": "The energy of the path's end less that of the reactants apart.", "eV": {"r²SCAN+rVV10": -0.86, "CCSD(T) on a cluster": -0.72, "HSE06-D3(BJ)": -0.81, "rev-vdW-DF2": -0.84, "RPBE": -0.63, "ωB97M-V on a cluster": -0.77}, "agreement": "The slab's 3 methods with dispersion agree on the sign, and span 0.05 eV, or 6% of r²SCAN+rVV10's value. RPBE, without dispersion, has the same sign as r²SCAN+rVV10.", "zero_point_term_to_add_eV": {"r²SCAN+rVV10": 0.11}}, {"quantity": "desorption energy of what leaves", "definition": "The energy of the products apart less that of the path's end. It includes the surface's relaxation afterwards, and no barrier to it was searched for.", "eV": {"r²SCAN+rVV10": 0.3, "CCSD(T) on a cluster": 0.31, "HSE06-D3(BJ)": 0.29, "rev-vdW-DF2": 0.23, "RPBE": -0.46, "ωB97M-V on a cluster": 0.29}, "agreement": "The slab's 3 methods with dispersion agree on the sign, and span 0.07 eV, or 23% of r²SCAN+rVV10's value. RPBE, without dispersion, has the opposite sign to r²SCAN+rVV10."}], "notes": ["Si159–N164 parted between intermediate 2 and the path's end, along a rough scan that rose by 0.01 eV at most and stayed below the highest saddle.", "Where two minima follow each other on the path, the saddle between them wasn't located. They can differ in conformation or in bonding.", "A separate search over sites and conformers found no product of this equation alone that lies more than 0.05 eV below this path's.", "No rate is given, since the barrier or the vibrations that were calculated don't support one."], "states": {"about": "All of these are r²SCAN+rVV10's, unless a key names another method. An atom's number is its place in the cell, and a bonded neighbour is any atom within about 1.3 times the sum of the covalent radii, which at a saddle can be a mere contact. Energies count from the surface before the step, with any arriving gas far away. An imaginary wavenumber is from DFT's curvature along a direction that the optimiser's model gave, so its size is a lower limit. Stiff vibrations are the harmonic ones above 1300 cm⁻¹, of the atoms around the reacting bonds alone. Atoms' moments are Hirshfeld's. A slab's gap and edges are those of the whole thin slab at its k-points, surface states and underside included, so they aren't the material's own. Where a molecule has no bound empty level, its LUMO is a state of its box. The dipole is the whole cell's, and is positive where its positive end is on top.", "in_order": [{"state": "the surface before the step", "is": "a minimum", "lengths_Å": {"Si159–N164": 1.73}, "bonded_neighbours_Å": {"Si159": "H160 1.49, H161 1.50, N134 1.70, N164 1.73", "N164": "C163 1.46, C165 1.46, Si159 1.73"}, "bader_charges_e": {"Si159": 3.02, "N164": -1.52}, "gap_eV": {"r²SCAN+rVV10": 3.8, "HSE06-D3(BJ)": 4.25}, "band_edges_from_the_vacuum_eV": {"r²SCAN+rVV10": {"highest_filled": -4.36, "lowest_empty": -0.56}, "HSE06-D3(BJ)": {"highest_filled": -4.95, "lowest_empty": -0.7}}, "dipole_e_Å": 0.67}, {"state": "the arriving gas", "is": "a molecule of NH₂", "stiff_vibrations_per_cm": [1533, 3361, 3453], "bonded_neighbours_Å": {"N177": "H178 1.03, H179 1.03"}, "bader_charges_e": {"N177": -0.67}, "moments_muB": {"molecule": 1.0, "N177": 0.9}, "homo_lumo_gap_eV": {"r²SCAN+rVV10": 3.94, "HSE06-D3(BJ)": 5.17}}, {"state": "the path's start", "is": "a minimum", "energy_eV": -0.33, "lengths_Å": {"Si159–N177": 3.97, "Si159–N164": 1.73}, "bonded_neighbours_Å": {"Si159": "H160 1.49, H161 1.50, N134 1.70, N164 1.73", "N164": "C163 1.46, C165 1.46, Si159 1.73", "N177": "H178 1.03, H179 1.03"}, "bader_charges_e": {"Si159": 3.02, "N164": -1.53, "N177": -0.74, "sum over the atoms from the gas": -0.05}, "moments_muB": {"cell": 1.0, "N177": 0.84}, "gap_eV": {"r²SCAN+rVV10": 1.49, "HSE06-D3(BJ)": 2.48}, "dipole_e_Å": 0.54}, {"state": "intermediate 1", "is": "a minimum", "energy_eV": -0.16, "lengths_Å": {"Si159–N177": 2.83, "Si159–N164": 1.75}}, {"state": "the saddle", "is": "a saddle", "energy_eV": -0.11, "lengths_Å": {"Si159–N177": 2.21, "Si159–N164": 1.79}, "angles_deg": {"N164–Si159–N177": 174}, "imaginary_wavenumber_per_cm": 41, "bonded_neighbours_Å": {"Si159": "H160 1.49, H161 1.49, N134 1.75, N164 1.79, N177 2.21", "N164": "C163 1.46, C165 1.46, Si159 1.79", "N177": "H179 1.03, H178 1.03, Si159 2.21"}, "bader_charges_e": {"Si159": 3.04, "N164": -1.45, "N177": -0.93}, "moments_muB": {"cell": 1.0, "N177": 0.73, "N134": 0.13}, "gap_eV": {"r²SCAN+rVV10": 0.89, "HSE06-D3(BJ)": 1.9}, "dipole_e_Å": 0.32}, {"state": "intermediate 2", "is": "a minimum", "energy_eV": -0.56, "lengths_Å": {"Si159–N177": 1.78, "Si159–N164": 2.0}, "bonded_neighbours_Å": {"Si159": "H160 1.50, H161 1.54, N134 1.73, N177 1.78, N164 2.00", "N164": "C165 1.45, C163 1.45, Si159 2.00", "N177": "H178 1.01, H179 1.01, Si159 1.78"}, "bader_charges_e": {"Si159": 3.07, "N164": -1.08, "N177": -1.46}, "moments_muB": {"cell": 1.0, "N164": 0.52, "H161": 0.12, "N177": 0.12}, "gap_eV": {"r²SCAN+rVV10": 1.07, "HSE06-D3(BJ)": 1.91}, "dipole_e_Å": 0.82}, {"state": "the path's end", "is": "a minimum", "energy_eV": -0.86, "lengths_Å": {"Si159–N177": 1.73, "Si159–N164": 3.8}, "bonded_neighbours_Å": {"Si159": "H160 1.49, H161 1.49, N134 1.70, N177 1.73", "N164": "C165 1.44, C163 1.44", "N177": "H178 1.01, H179 1.01, Si159 1.73"}, "bader_charges_e": {"Si159": 3.03, "N164": -0.8, "N177": -1.56}, "moments_muB": {"cell": 1.0, "N164": 0.72}, "gap_eV": {"r²SCAN+rVV10": 1.7, "HSE06-D3(BJ)": 2.71}, "dipole_e_Å": 0.78}, {"state": "the surface after the step", "is": "a minimum", "lengths_Å": {"Si159–N177": 1.73}, "stiff_vibrations_per_cm": [1582, 2154, 2184, 3387, 3513, 3612], "bonded_neighbours_Å": {"Si159": "H160 1.49, H161 1.49, N134 1.70, N177 1.73", "N177": "H178 1.01, H179 1.01, Si159 1.73"}, "bader_charges_e": {"Si159": 3.04, "N177": -1.56}, "gap_eV": {"r²SCAN+rVV10": 3.82, "HSE06-D3(BJ)": 4.3}, "band_edges_from_the_vacuum_eV": {"r²SCAN+rVV10": {"highest_filled": -4.4, "lowest_empty": -0.58}, "HSE06-D3(BJ)": {"highest_filled": -4.99, "lowest_empty": -0.69}}, "dipole_e_Å": 0.63}, {"state": "the leaving gas", "is": "a molecule of C₄H₁₀N", "stiff_vibrations_per_cm": [1326, 1380, 1422, 1436, 2910, 2921, 2929, 2939], "bonded_neighbours_Å": {"N164": "C163 1.43, C165 1.43"}, "bader_charges_e": {"N164": -0.8}, "moments_muB": {"molecule": 1.0, "N164": 0.73}, "homo_lumo_gap_eV": {"r²SCAN+rVV10": 3.21, "HSE06-D3(BJ)": 4.29}}]}, "structures": {"about": "Positions in Å of the reacting groups and the atoms that hold them, with the vacuum along +z. The slab is periodic in its plane, so two bonded atoms may be printed a cell apart. The minima and saddles are r²SCAN+rVV10's.", "the path's start": "N134 1.94 8.94 14.46; Si159 2.47 9.40 16.00; H160 3.82 10.04 16.02; H161 2.61 8.12 16.77; C162 1.81 12.83 17.75; C163 2.01 11.33 17.90; N164 1.46 10.57 16.78; C165 0.01 10.36 16.84; C166 -0.42 9.15 17.67; H167 2.32 13.20 16.86; H168 0.75 13.09 17.66; H169 2.21 13.36 18.62; H170 3.08 11.12 17.98; H171 1.56 10.99 18.85; H172 -0.45 11.26 17.24; H173 -0.37 10.26 15.82; H174 -0.02 9.20 18.69; H175 -0.06 8.22 17.22; H176 -1.51 9.10 17.74; N177 5.69 7.09 16.37; H178 5.28 7.95 16.76; H179 4.96 6.78 15.70", "the saddle": "N134 1.91 8.95 14.49; Si159 2.49 9.36 16.09; H160 3.72 10.19 16.22; H161 2.25 8.29 17.10; C162 1.62 12.90 17.70; C163 1.84 11.39 17.82; N164 1.38 10.65 16.65; C165 -0.06 10.39 16.70; C166 -0.51 9.20 17.54; H167 2.18 13.30 16.86; H168 0.56 13.14 17.55; H169 1.95 13.41 18.61; H170 2.91 11.21 17.96; H171 1.35 11.02 18.74; H172 -0.57 11.29 17.06; H173 -0.42 10.25 15.68; H174 -0.10 9.25 18.56; H175 -0.18 8.25 17.11; H176 -1.60 9.18 17.62; N177 4.03 7.90 15.48; H178 4.93 8.16 15.03; H179 3.90 6.90 15.29", "the path's end": "N134 1.95 8.93 14.45; Si159 2.35 9.42 16.03; H160 2.01 10.83 16.34; H161 1.62 8.53 16.98; C162 0.25 13.12 17.94; C163 -0.52 11.83 18.25; N164 -0.87 11.15 17.03; C165 -2.17 11.54 16.53; C166 -3.27 10.72 17.21; H167 1.17 12.90 17.40; H168 -0.35 13.80 17.34; H169 0.51 13.63 18.87; H170 0.13 11.17 18.84; H171 -1.40 12.08 18.86; H172 -2.37 12.61 16.71; H173 -2.20 11.36 15.46; H174 -3.34 10.94 18.28; H175 -3.06 9.65 17.10; H176 -4.23 10.94 16.74; N177 4.07 9.36 16.24; H178 4.47 9.73 17.09; H179 4.56 8.51 15.97"}, "notes_on_the_results": {"doubts": ["In intermediate 2 the surface's own atoms have moments of 0.9 μB in all, where they had almost none. So an electron has already passed, or a bond has opened, and any value that counts from that state isn't from the unreacted gas."]}, "run_times": ["search for the lowest product with the learned potential PET-MAD and D3(BJ), 2 runs (179 to 192 atoms): 998 to 1,095 s each on 16 vCPUs (AMD EPYC).", "first guesses at the step's saddles with the learned potential PET-MAD and D3(BJ) (192 atoms): 801 s on 16 vCPUs (AMD EPYC).", "relaxations with a learned potential, and not DFT (176 atoms): 64 s on one shared H100.", "checks of the proposed structures with the learned potential PET-MAD and D3(BJ) (192 atoms): 93 s on 8 vCPUs (AMD EPYC).", "r²SCAN+rVV10 relaxation in our DFT code, with the learned potential PET-MAD choosing the steps, 14 runs (159 to 179 atoms): 33 to 1,300 s each on 16 vCPUs (AMD EPYC, Intel Xeon).", "r²SCAN+rVV10 single point in our DFT code, with a search for lower electronic states, 26 runs (159 to 179 atoms): 45 to 453 s each on 16 vCPUs (AMD EPYC, AMD EPYC 9755, Intel Xeon).", "r²SCAN+rVV10 relaxation of a molecule in our DFT code, with the learned potential PET-MAD choosing the steps (33 atoms): 35 s on 16 vCPUs (AMD EPYC).", "r²SCAN+rVV10 single point of a molecule in our DFT code, with a search for lower electronic states (33 atoms): 39 s on 16 vCPUs (AMD EPYC).", "search for the step's paths with the learned potential PET-MAD and D3(BJ) (179 atoms): 6,063 s on 16 vCPUs (AMD EPYC).", "r²SCAN+rVV10 relaxation of a molecule in our DFT code, with the learned potential PET-MAD choosing the steps, 3 runs (3 to 15 atoms): 33 to 84 s each on 8 vCPUs (AMD EPYC, Intel Xeon).", "r²SCAN+rVV10 single point of a molecule in our DFT code, with a search for lower electronic states, 3 runs (3 to 15 atoms): 23 to 53 s each on 8 vCPUs (AMD EPYC, Intel Xeon).", "r²SCAN+rVV10 search for saddles and their ends in our DFT code, with the learned potential PET-MAD choosing the steps, 3 runs (179 atoms): 1,945 to 14,499 s each on 16 vCPUs (AMD EPYC, Intel Xeon).", "rev-vdW-DF2 single point of a molecule in our DFT code, with a search for lower electronic states, 3 runs (3 to 15 atoms): 13 to 82 s each on 8 vCPUs (AMD EPYC, Intel Xeon).", "RPBE single point of a molecule in our DFT code, with a search for lower electronic states, 3 runs (3 to 15 atoms): 11 to 44 s each on 8 vCPUs (AMD EPYC, Intel Xeon).", "HSE06-D3(BJ) single point of a molecule in our DFT code, with a search for lower electronic states (3 atoms): 11 s on 8 vCPUs (AMD EPYC).", "HSE06-D3(BJ) single point of a molecule in our DFT code, with a search for lower electronic states, 2 runs (15 atoms): 9 to 11 s each on one H100.", "rev-vdW-DF2 single point in our DFT code, with a search for lower electronic states, 2 runs (176 to 179 atoms): 49 to 98 s each on 16 vCPUs (AMD EPYC).", "RPBE single point in our DFT code, with a search for lower electronic states, 2 runs (176 to 179 atoms): 36 to 127 s each on 16 vCPUs (AMD EPYC, Intel Xeon).", "HSE06-D3(BJ) single point in our DFT code, with a search for lower electronic states (176 atoms): 18 s on one H200.", "rev-vdW-DF2 single points on 6 structures in our DFT code, with a search for lower electronic states (179 atoms): 1,005 s on 16 vCPUs (Intel Xeon).", "RPBE single points on 6 structures in our DFT code, with a search for lower electronic states (179 atoms): 415 s on 16 vCPUs (Intel Xeon).", "HSE06-D3(BJ) single points on 6 structures in our DFT code, with a search for lower electronic states (179 atoms): 90 s on one H100.", "r²SCAN+rVV10 force constants by finite differences in our DFT code, 13 runs (164 to 179 atoms): 363 to 3,856 s each on 16 vCPUs (AMD EPYC, AMD EPYC 9755, Intel Xeon).", "r²SCAN+rVV10 force constants by finite differences in our DFT code, 3 runs (3 to 15 atoms): 62 to 693 s each on 8 vCPUs (AMD EPYC, Intel Xeon).", "HSE06-D3(BJ) single point in our DFT code, with a search for lower electronic states (179 atoms): 16 s on one H100.", "ωB97M-V single point in our DFT code, with a search for lower electronic states (179 atoms): 32 s on one H100.", "rev-vdW-DF2 single points on 5 structures in our DFT code, with a search for lower electronic states (179 atoms): 625 s on 16 vCPUs (Intel Xeon).", "RPBE single points on 5 structures in our DFT code, with a search for lower electronic states (179 atoms): 324 s on 16 vCPUs (AMD EPYC 9755).", "HSE06-D3(BJ) single points on 5 structures in our DFT code, with a search for lower electronic states (179 atoms): 67 s on one H100.", "single points of a molecule or a capped cluster in HSE06-D3(BJ), ωB97M-V, r²SCAN+rVV10, in a triple-zeta basis, in our DFT code, 8 runs (3 to 24 atoms): 3 to 178 s each on 8 vCPUs (AMD EPYC, Intel Xeon).", "CCSD(T) of a molecule or a capped cluster in a triple-zeta basis, with MP2 in a quadruple-zeta one, in our DFT code, 5 runs (21 to 24 atoms): 73 to 1,327 s each on 16 vCPUs (AMD EPYC, AMD EPYC 9755, Intel Xeon 6975P-C, Intel Xeon Platinum 8488C).", "CCSD(T) of a molecule or a capped cluster in a triple-zeta basis, with MP2 in a quadruple-zeta one, in our DFT code, 3 runs (3 to 15 atoms): 4 to 751 s each on 8 vCPUs (AMD EPYC, Intel Xeon)."]}